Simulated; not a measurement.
{"film": "amorphous In–Ga oxide (In:Ga = 1:2)", "defect": "one added H", "method": "Plane-wave PAW DFT in VASP 6.6.1, with the potentials In_d, Ga_d_GW, Zn, O and H, at 450 eV, in a periodic amorphous cell of about 72 metal atoms, made self-consistent at the one k-point (¼, ¼, ¼). Each run begins with a rough one in PBEsol, which in a charged cell gives a BRMIX warning, as it starts from neutral atoms. Every run is a single point at a structure that r²SCAN relaxed in our DFT code, in a cell that a learned potential had quenched. A defect's structure is a minimum from a search about one site. It needn't be the lowest there, nor its charge the stable one. The cell has one defect for about 100 O, and a uniform background cancels any charge. Its O are matched to the perfect film's by the least movement, which also names any vacant site, and a distance from the defect is from the nearest of that site and its H. r²SCAN and LAK are meta-GGAs, and HSE06 is a screened hybrid. A shift is a core electron's binding energy, as XPS sees it, less its element's mean in the perfect cell. An initial-state shift has no hole, and is that of the depth of r²SCAN's 1s level, for the metals too. A shift with the hole comes from the cost in total energy of taking an electron from one atom's O 1s, In 3d, Ga 2p or Zn 2p shell and out of the cell, while the valence electrons relax, without spin, and the atoms and the other core electrons are held. That cost less the 1s level's depth is set against its mean over eight O, or two atoms of that metal, drawn at random from the perfect cell, and the difference is added to the initial-state shift. A defect's cell is aligned with the perfect one on the levels of the half of the atoms that lie furthest from the defect. The atoms described are any hydroxyl's O, the nearest metal to any H on metal and, where electrons are trapped, the nearby metal or pair of metals whose spheres gain most s electrons in r²SCAN. Beside an H, those must also match the metals that hold the electrons in our DFT code. If that leaves no O or no metal, the most changed one is added, which is that within 4 Å whose 1s level the defect moves most, up or down. In, Ga and Zn count as bonded to O within 2.65, 2.35 and 2.5 Å, and to H within 2.45, 2.2 and 2.25, and H to O within 1.3.", "film's_making": "The film is modelled by 8 cubic, periodic and stoichiometric cells of 180 atoms, with no surface and no hydrogen of their own. A learned potential cooled each from a melt, at 10 K/ps from 1,900 to 700 K, at no pressure. r²SCAN relaxed the cells to zero pressure, though a cube keeps a shear stress of about 1 GPa, and aged them: it put a vacancy (neutral, and +2) or a proton at each O, or a hydride beside each metal atom, relaxed, undid that and relaxed again, and kept any form that was over 0.04 eV lower with no O–O or metal–metal bond. A wider search can still find lower ones. A sputtered or ALD film isn't made so, and its structure may differ.", "known_errors": "An initial-state shift can have the wrong sign beside a defect: in our first 450 or so defects, r²SCAN's hole added 0.4 to 1.0 eV at a hydroxyl, and took 0.3 to 1.0 eV from a metal with trapped electrons, 0.2 ± 0.1 from a hydride's metal and 0.1 ± 0.2 from an O beside a vacancy. Beside a charged defect that was alone, with no free carriers, the shifts would be roughly 0.2 eV higher for each positive charge and lower for each negative one, which can be 100% of them, and that isn't added. The few drawn atoms leave the zero of the shifts with a hole unsure by about 0.04 eV, or 8% of a shift of 0.5 eV. In five defects' cells, a cutoff of 600 eV or four k-points moved r²SCAN's shifts by at most 0.01 eV, or 2% of their mean size. Between gases, such shifts were within about 5% of those of PySCF with all electrons, though each metal had only two or three gases. No larger cell was tried, and no second code has repeated a film.", "lab_check": "Against hydroxyls' measured O 1s shifts in eight crystalline hydroxides and oxyhydroxides, r²SCAN's were 14% (0.16 eV) off on average, mostly too small, which passes our bar of 25%. LAK's and HSE06's were 12% off. In amorphous InGaZnO₄, ZnGa₂O₄ and ZnAl₂O₄, seven separations of O 1s from a metal's line, less the same in that metal's own oxide, were 92% (0.23 eV) off in r²SCAN, which misses that bar, though the sources themselves scatter by 0.1 to 0.3 eV. The shifts of metal–metal bonds in GaSe and InSe had the right sign and were 33% too small, but are too few for a test. No shift at a vacancy or a hydride was checked.", "series": "XPS shifts: added H atoms in amorphous In–Ga oxide (In:Ga = 1:2)", "cell": {"name": "cell 1, site 135", "atoms_with_no_defect": "In24 Ga48 O108", "side_Å": 13.02, "film's_density_g/cm³": 5.82}, "charge": "−1", "hydrogen_is": "a hydroxyl", "atoms_within_4_Å_of_the_defect_or_described_below,_by_their_numbers_in_this_cell,_xyz_in_Å": "H 180: 0.00 0.00 0.00; O 155: 0.48 0.40 0.75; O 112: -0.54 -0.52 -1.57; Ga 51: 2.15 -0.55 0.70; O 116: 2.23 -0.44 -1.25; Ga 49: -2.15 0.46 -1.43; Ga 25: 0.82 0.29 -2.56; O 171: -1.76 2.05 -0.66; In 21: -0.89 1.62 2.08; O 108: 1.19 2.01 -1.96; Ga 46: -0.11 2.89 -0.98; O 123: 1.47 -1.86 1.96; O 101: -1.54 -1.94 1.85; In 16: -1.29 -2.50 -1.41; Ga 41: -0.05 -1.55 2.90; O 174: -2.93 -1.18 -0.93; O 135: 0.42 -3.34 -0.49; Ga 57: -2.61 -0.35 2.19; O 95: 3.04 1.33 1.02; O 80: 0.12 3.41 0.74; O 93: 0.02 0.14 3.57; O 154: -0.67 0.86 -3.81", "about_this_form": ["Its H is bonded as at charge +1, and metals nearby trap the two further electrons. Except in Ga-rich films with no In, such forms nearly always lie over their site's form at +1 in HSE06, even with the Fermi level at the conduction edge.", "The film doesn't go back once this defect is undone, so its changes include a lasting rearrangement."], "atoms": [{"line": "O 1s of atom 155", "is": "a hydroxyl's O", "neighbours_(and_how_many_O_each_metal_has)": "Ga at 1.92 Å (5 O), In at 2.27 Å (6 O); H at 0.978 Å", "from_the_defect_Å": 0.98, "in_the_perfect_film": "Ga at 1.80 Å (4 O), Ga at 1.94 Å (5 O), In at 2.09 Å (6 O)", "moved_from_there_Å": 2.58, "initial-state_shift_in_r²SCAN_eV": 0.02, "of_which_the_change_from_the_perfect_film_eV": 0.0, "shift_with_the_hole_eV": {"r²SCAN": 0.59, "LAK": 0.71, "HSE06": 0.55}}, {"line": "Ga 2p of atom 57", "is": "a metal with a share of the trapped electrons", "neighbours": "O at 1.89, 1.90 and 1.95 Å; nearest metal In at 2.62 Å", "from_the_defect_Å": 3.42, "in_the_perfect_film": "O at 1.80, 1.83, 1.85 and 1.86 Å; nearest metal Ga at 2.98 Å", "moved_from_there_Å": 0.36, "s_electrons_gained_in_r²SCAN": 0.13, "initial-state_shift_in_r²SCAN_eV": -0.12, "of_which_the_change_from_the_perfect_film_eV": -0.16, "shift_with_the_hole_eV": {"r²SCAN": -0.61, "LAK": -0.66, "HSE06": -0.66}}, {"line": "In 3d of atom 21", "is": "a metal with a share of the trapped electrons", "neighbours": "O at 2.22, 2.27, 2.29, 2.31, 2.35 and 2.44 Å; nearest metal Ga at 2.62 Å", "from_the_defect_Å": 2.78, "in_the_perfect_film": "O at 2.09, 2.13, 2.18, 2.20, 2.20 and 2.24 Å; nearest metal Ga at 3.02 Å", "moved_from_there_Å": 0.3, "s_electrons_gained_in_r²SCAN": 0.06, "initial-state_shift_in_r²SCAN_eV": -0.05, "of_which_the_change_from_the_perfect_film_eV": 0.02, "shift_with_the_hole_eV": {"r²SCAN": -0.41, "LAK": -0.43, "HSE06": -0.49}}], "other_atoms_within_4_Å": {"columns": "the atom (and its neighbours), its distance from the defect in Å, its initial-state shift in r²SCAN, and the change in that from the perfect film, in eV", "rows": ["O 112 (InGa2) 1.74 0.49 0.47", "Ga 51 (5 O) 2.33 0.19 -0.18", "O 116 (In2Ga2) 2.59 -0.04 -0.27", "Ga 49 (4 O, was 5 O) 2.62 0.30 0.55", "Ga 25 (5 O) 2.70 0.19 0.14", "O 171 (Ga3) 2.78 0.58 0.55", "O 108 (InGa2) 3.05 0.44 0.02", "Ga 46 (4 O) 3.05 0.22 0.20", "O 123 (InGa2) 3.08 0.14 -0.27", "O 101 (Ga3) 3.09 0.42 -0.19", "In 16 (5 O) 3.15 0.52 0.20", "Ga 41 (4 O) 3.28 0.04 -0.21", "O 174 (InGa2) 3.30 0.44 0.53", "O 135 (InGa2, was InGa3) 3.40 0.54 -0.04", "O 95 (In2Ga2, was In2Ga) 3.47 0.26 0.70", "O 80 (In3Ga) 3.49 0.10 -0.37", "O 93 (InGa2) 3.57 -0.49 -0.38", "O 154 (InGa2) 3.96 0.19 -0.20"]}, "initial-state_shifts_in_r²SCAN_of_the_cell's_107_O_other_than_a_hydroxyl's": {"mean_change_from_the_perfect_film_of_the_12_within_4_Å_eV": 0.05, "greatest_eV": {"here": 0.82, "at_the_same_sites_in_the_perfect_film": 0.63}, "number_over_+0.8_eV": {"here": 1, "at_the_same_sites_in_the_perfect_film": 0}}, "rough_addition_to_the_shifts_beside_the_defect_if_it_were_alone,_with_no_background_or_free_carriers,_as_a_point_charge_in_the_film's_calculated_static_permittivity_eV": -0.2, "mean_seconds_for_one_hole_on_16_vCPUs,_with_the_last_two_starting_from_r²SCAN's_orbitals": {"the start in PBEsol": 283, "r²SCAN": 397, "LAK": 521, "HSE06": 2721}, "run_times": ["r²SCAN ground state, with core levels and field gradients, in VASP, 2 runs (180 to 181 atoms): 533 to 759 s each on 16 vCPUs (AMD EPYC).", "single points with a core hole in r²SCAN, then LAK, then HSE06, in VASP, 3 runs (181 atoms): 2,459 to 5,384 s each on 16 vCPUs (AMD EPYC).", "LAK ground state, with core levels and field gradients, in VASP (181 atoms): 944 s on 16 vCPUs (AMD EPYC).", "HSE06 ground state, with core levels and field gradients, in VASP (181 atoms): 3,426 s on 16 vCPUs (Intel Xeon)."]}